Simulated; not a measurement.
{"formula": "K3PbIn3Br8", "space_group": "R-3m", "property": "spin–orbit splittings at the band edges", "method": {"name": "r²SCAN with spin–orbit coupling", "program": "dft", "known_error": "In our tests on 11 semiconductors with no atom heavier than tellurium, r²SCAN's split-off energies were typically 5% under the measured ones (in Carrier and Wei, arXiv:cond-mat/0403409), while its gaps are usually too narrow, and its spin splittings have had only one test against measurement (Sakano et al., arXiv:1205.3005)."}, "notes": ["The bands, and so the gap, were made self-consistent with spin–orbit coupling, with no atom moved.", "The crystal has an inversion, which with time reversal keeps every level twofold, so no band's spins are split.", "Coordinates of k are in the reciprocal axes of the conventional cell.", "The remaining notes are on the crystal's structure and ground state.", "Without spin–orbit coupling, the gap in r²SCAN+rVV10 of a halide of Tl or Pb is typically about 10% too narrow.", "With spin–orbit coupling a gap in r²SCAN+rVV10 is usually too narrow, so it needn't be nearer the real one than the gap without."], "structure": {"cell": {"a": 9.205, "c": 22.956}, "sites": [["K", "9d", 0.5, 0, 0.5], ["Pb", "3a", 0, 0, 0], ["In", "9e", 0.5, 0, 0], ["Br", "6c", 0, 0, 0.2479], ["Br", "18h", 0.1539, 0.8461, 0.0786]], "relaxed_in": "r²SCAN+rVV10", "starting_structure": "a calculated one from the Alexandria database"}, "values": {"r²SCAN_gap_without_the_coupling_eV": 2.9, "r²SCAN_gap_with_the_coupling_eV": 2.63, "valence_top_at": "zone-boundary point k = (0.5, 0, 0.5)", "conduction_bottom_at": "zone-boundary point k = (0, 0, 1.5)", "valence_spin_splitting_meV": 0, "valence_spin_splitting_coefficient_α_eV_Å": 0, "conduction_spin_splitting_meV": 0, "conduction_spin_splitting_coefficient_α_eV_Å": 0}, "ground_state": {"method": "r²SCAN+rVV10", "program": "dft", "energy_above_hull_meV_per_atom": 53, "magnetic_order": "none"}, "notes_on_the_results": {"notes": ["Without the coupling, the valence edge at the zone-boundary point k = (0.5, 0, 0.5) has three levels within 168 meV. With it, the second pair of levels there lies 47 meV lower than the first, and the third 170 meV lower. The closest fit to one threefold level has a split-off energy of 29 meV. That doesn't count as a value, since unrelated levels can fit so small an energy by chance.", "Without the coupling, the conduction edge isn't a threefold level that lies clear of the other bands, so it gets no split-off energy."]}, "run_times": {"this_property": ["r²SCAN single point, 2 runs (15 atoms): 8 s (16 k-points) and 15 s (4×4×4 k-mesh) on 4 vCPUs (Intel Xeon).", "r²SCAN single point with band energies (15 atoms, 16 k-points, bands at 30 k-points): 9 s on 16 vCPUs (Intel Xeon).", "r²SCAN single point with band energies (15 atoms, 16 k-points, bands at 24 k-points): 24 s on 4 vCPUs (Intel Xeon).", "r²SCAN+SOC single point with band energies (15 atoms, 16 k-points, with a search for the band edges over many further k-points): 20 s on 16 vCPUs (Intel Xeon).", "Together these used 11 vCPU-minutes."]}}